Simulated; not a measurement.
{"formula": "C14H12N4O3S", "space_group": "P2_1", "property": "electric field gradients and quadrupole couplings", "method": {"name": "r²SCAN+rVV10", "program": "dft", "known_error": "In our tests on 74 crystals, 83 quadrupole couplings of various elements lay typically 10% from the measured ones, and within 25% four times in five, though small ones can be far off."}, "notes": ["The gradients are for atoms at rest. Vzz is the tensor's principal value of largest size. A coupling is the size of eQVzz/h, for the isotope's tabulated quadrupole moment Q (Stone, IAEA, INDC(NDS)-0833, 2021). A site's number counts its element's sites in the structure's order.", "Our tests had no ²H, and no ¹⁴N in a molecule. Where water or a CH₃, NH₃ or NH₄ group turns, a measured coupling is an average, and can be far smaller.", "The remaining notes are on the crystal's structure and ground state.", "In a crystal of molecules, the gap in r²SCAN+rVV10 was typically 35 to 45% narrower than by G₀W₀ in our tests."], "values": {"sites": {"C1": {"Vzz_1e21_V_per_m2": 2.61, "asymmetry": 0.1}, "C2": {"Vzz_1e21_V_per_m2": 2.99, "asymmetry": 0.06}, "C3": {"Vzz_1e21_V_per_m2": 2.25, "asymmetry": 0.54}, "C4": {"Vzz_1e21_V_per_m2": 2.0, "asymmetry": 0.36}, "C5": {"Vzz_1e21_V_per_m2": 2.98, "asymmetry": 0.27}, "C6": {"Vzz_1e21_V_per_m2": 1.28, "asymmetry": 0.36}, "C7": {"Vzz_1e21_V_per_m2": 2.24, "asymmetry": 0.4}, "C8": {"Vzz_1e21_V_per_m2": 2.76, "asymmetry": 0.18}, "C9": {"Vzz_1e21_V_per_m2": 3.1, "asymmetry": 0.61}, "C10": {"Vzz_1e21_V_per_m2": -2.23, "asymmetry": 0.26}, "C11": {"Vzz_1e21_V_per_m2": -2.87, "asymmetry": 0.1}, "C12": {"Vzz_1e21_V_per_m2": -3.22, "asymmetry": 0.55}, "C13": {"Vzz_1e21_V_per_m2": 3.3, "asymmetry": 0.26}, "C14": {"Vzz_1e21_V_per_m2": -1.37, "asymmetry": 0.66}, "H1": {"Vzz_1e21_V_per_m2": 2.89, "asymmetry": 0.05, "isotope": "2H", "quadrupole_coupling_size_MHz": 0.199, "highest_NQR_line_MHz": 0.152}, "H2": {"Vzz_1e21_V_per_m2": 2.88, "asymmetry": 0.06, "isotope": "2H", "quadrupole_coupling_size_MHz": 0.199, "highest_NQR_line_MHz": 0.152}, "H3": {"Vzz_1e21_V_per_m2": 2.69, "asymmetry": 0.02, "isotope": "2H", "quadrupole_coupling_size_MHz": 0.186, "highest_NQR_line_MHz": 0.14}, "H4": {"Vzz_1e21_V_per_m2": 2.81, "asymmetry": 0.06, "isotope": "2H", "quadrupole_coupling_size_MHz": 0.194, "highest_NQR_line_MHz": 0.149}, "H5": {"Vzz_1e21_V_per_m2": 2.81, "asymmetry": 0.05, "isotope": "2H", "quadrupole_coupling_size_MHz": 0.194, "highest_NQR_line_MHz": 0.148}, "H6": {"Vzz_1e21_V_per_m2": 2.77, "asymmetry": 0.03, "isotope": "2H", "quadrupole_coupling_size_MHz": 0.192, "highest_NQR_line_MHz": 0.145}, "H7": {"Vzz_1e21_V_per_m2": 2.77, "asymmetry": 0.06, "isotope": "2H", "quadrupole_coupling_size_MHz": 0.192, "highest_NQR_line_MHz": 0.146}, "H8": {"Vzz_1e21_V_per_m2": 2.88, "asymmetry": 0.07, "isotope": "2H", "quadrupole_coupling_size_MHz": 0.199, "highest_NQR_line_MHz": 0.153}, "H9": {"Vzz_1e21_V_per_m2": 2.78, "asymmetry": 0.08, "isotope": "2H", "quadrupole_coupling_size_MHz": 0.192, "highest_NQR_line_MHz": 0.148}, "H10": {"Vzz_1e21_V_per_m2": 2.79, "asymmetry": 0.04, "isotope": "2H", "quadrupole_coupling_size_MHz": 0.193, "highest_NQR_line_MHz": 0.146}, "H11": {"Vzz_1e21_V_per_m2": 2.93, "asymmetry": 0.06, "isotope": "2H", "quadrupole_coupling_size_MHz": 0.202, "highest_NQR_line_MHz": 0.155}, "H12": {"Vzz_1e21_V_per_m2": 3.21, "asymmetry": 0.14, "isotope": "2H", "quadrupole_coupling_size_MHz": 0.222, "highest_NQR_line_MHz": 0.174}, "O1": {"Vzz_1e21_V_per_m2": 16.3, "asymmetry": 0.22, "isotope": "17O", "quadrupole_coupling_size_MHz": 10.1, "highest_NQR_line_MHz": 3.0}, "O2": {"Vzz_1e21_V_per_m2": -22.4, "asymmetry": 0.61, "isotope": "17O", "quadrupole_coupling_size_MHz": 13.8, "highest_NQR_line_MHz": 3.91}, "O3": {"Vzz_1e21_V_per_m2": -22.4, "asymmetry": 0.63, "isotope": "17O", "quadrupole_coupling_size_MHz": 13.9, "highest_NQR_line_MHz": 3.9}, "N1": {"Vzz_1e21_V_per_m2": -10.2, "asymmetry": 0.36, "Vzz_axis": "at 57° to its shortest bond (to C)", "isotope": "14N", "quadrupole_coupling_size_MHz": 5.03, "highest_NQR_line_MHz": 4.22}, "N2": {"Vzz_1e21_V_per_m2": -7.29, "asymmetry": 0.19, "Vzz_axis": "at 51° to its shortest bond (to C)", "isotope": "14N", "quadrupole_coupling_size_MHz": 3.6, "highest_NQR_line_MHz": 2.87}, "N3": {"Vzz_1e21_V_per_m2": -6.1, "asymmetry": 0.26, "Vzz_axis": "at 87° to the line to its nearest atom, an H", "isotope": "14N", "quadrupole_coupling_size_MHz": 3.01, "highest_NQR_line_MHz": 2.46}, "N4": {"Vzz_1e21_V_per_m2": -2.42, "asymmetry": 0.15, "Vzz_axis": "at 62° to its shortest bond (to O)", "isotope": "14N", "quadrupole_coupling_size_MHz": 1.2, "highest_NQR_line_MHz": 0.941}, "S": {"Vzz_1e21_V_per_m2": -19.1, "asymmetry": 0.22, "isotope": "33S", "quadrupole_coupling_size_MHz": 32.1, "highest_NQR_line_MHz": 16.2}}}, "structure": {"cell": {"a": 7.581, "b": 10.836, "c": 7.93, "beta": 102.35}, "sites": [["C", "2a", 0.0407, 0, 0.0988], ["C", "2a", 0.0462, 0.1295, 0.1106], ["C", "2a", 0.0775, 0.5702, 0.4888], ["C", "2a", 0.0908, 0.1148, 0.6306], ["C", "2a", 0.1752, 0.9268, 0.1954], ["C", "2a", 0.1947, 0.8953, 0.7107], ["C", "2a", 0.1864, 0.1904, 0.2196], ["C", "2a", 0.2184, 0.0323, 0.7256], ["C", "2a", 0.2449, 0.2868, 0.7517], ["C", "2a", 0.3177, 0.9868, 0.3056], ["C", "2a", 0.3212, 0.117, 0.3166], ["C", "2a", 0.3641, 0.0898, 0.8354], ["C", "2a", 0.3796, 0.2162, 0.8517], ["C", "2a", 0.4422, 0.5352, 0.5137], ["H", "2a", 0.0618, 0.6816, 0.9696], ["H", "2a", 0.0735, 0.457, 0.9871], ["H", "2a", 0.059, 0.4872, 0.561], ["H", "2a", 0.0569, 0.8698, 0.6508], ["H", "2a", 0.2308, 0.8508, 0.8367], ["H", "2a", 0.1364, 0.6442, 0.5756], ["H", "2a", 0.1707, 0.8269, 0.1903], ["H", "2a", 0.1926, 0.2901, 0.2273], ["H", "2a", 0.2516, 0.3865, 0.7613], ["H", "2a", 0.2831, 0.8573, 0.6314], ["H", "2a", 0.494, 0.257, 0.9379], ["H", "2a", 0.4865, 0.7298, 0.512], ["O", "2a", 0.2507, 0.6383, 0.2415], ["O", "2a", 0.4116, 0.5612, 0.9208], ["O", "2a", 0.4475, 0.4202, 0.1189], ["N", "2a", 0.1042, 0.2378, 0.6432], ["N", "2a", 0.4683, 0.9378, 0.4159], ["N", "2a", 0.4771, 0.1455, 0.4343], ["N", "2a", 0.4884, 0.5183, 0.0597], ["S", "2a", 0.2398, 0.529, 0.3532]], "relaxed_in": "r²SCAN+rVV10", "starting_structure": "a measured one from the Crystallography Open Database"}, "ground_state": {"method": "r²SCAN+rVV10", "program": "dft", "energy_above_hull_meV_per_atom": 341, "magnetic_order": "none"}, "notes_on_the_results": {"notes": ["By Löwdin's projections, N1's p orbital along the axis of Vzz holds 1.63 electrons, and the two across it 1.13 each on average; N2's p orbital along the axis of Vzz holds 1.57 electrons, and the two across it 1.18 each on average; N3's p orbital along the axis of Vzz holds 1.54 electrons, and the two across it 1.25 each on average. These counts move charge from anions to cations, so they compare only between sites with like neighbours, and to about 0.03 electron. In our tests such counts followed large changes of a gradient, but not always those of about 10%.", "The remaining notes are on the crystal's structure and ground state.", "Its volume ends 7% smaller than in the measured structure from which it began. The calculation leaves out thermal and zero-point expansion."]}, "run_times": {"this_property": ["r²SCAN+rVV10 single point with electric field gradients (68 atoms, 60 k-points): 54 s on 16 vCPUs (Intel Xeon).", "r²SCAN+rVV10 single point (68 atoms, 60 k-points): 57 s on 16 vCPUs (Intel Xeon).", "Together these used 30 vCPU-minutes."]}}